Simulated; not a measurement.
{"formula": "CaMnP4O12", "space_group": "C2/c", "property": "electronic permittivity and Born charges", "method": {"name": "HSE06 perturbation theory, with the ions held, on the structure from r²SCAN+U (U = 1.7 eV on Mn), in its magnetic order", "program": "dft", "known_error": "In our tests of HSE06 on 15 magnetic insulators, beside four in which it gave no value or didn't finish, the electronic permittivity was typically 6% from the measured one, and no crystal's mean error was much over 10%, except in two compounds of Eu, whose values were 20 and 51% too high."}, "notes": ["The indices and the reflectance, at normal incidence, hold well below the gap and above the vibrations, and the polarisability is by Clausius and Mossotti's relation. A single permittivity is a mean over directions, and the single index and the reflectance follow from the mean electronic permittivity. The principal indices are listed lowest first, and the birefringence is their spread.", "Tensors have x along a and y in the plane of a and b, and a Born tensor is that of the atom at its site's listed position, with a row for each direction of the field. An element's sites are numbered in the structure's order.", "The structure's stability wasn't tested in HSE06.", "The remaining notes are on the crystal's structure and ground state.", "In our tests on oxides of divalent Mn or Ni, the gap in r²SCAN with a U was mostly too narrow, by up to 1.8 eV.", "r²SCAN+U can choose the wrong magnetic order, or give one to a crystal that really has none."], "values": {"electronic_permittivity": 2.44, "refractive_index": 1.56, "principal_refractive_indices": [1.553, 1.562, 1.576], "birefringence": 0.024, "reflectance_below_the_gap": 0.048, "electronic_polarisability_Å3_per_formula_unit": 18.7, "electronic_permittivity_tensor": [[2.42, 0, 0.01], [0, 2.48, 0], [0.01, 0, 2.43]], "born_charges_e": [{"site": "Ca", "mean": 2.6, "tensor": [[2.53, 0, -0.1], [0, 2.73, 0], [0.08, 0, 2.53]]}, {"site": "Mn", "mean": 2.5, "tensor": [[2.52, 0.22, -0.23], [0.08, 2.44, 0.07], [-0.34, 0.39, 2.54]]}, {"site": "P1", "mean": 3.51, "tensor": [[3.45, 0.12, 0.12], [-0.27, 3.81, 0.26], [0.23, -0.4, 3.28]]}, {"site": "P2", "mean": 3.57, "tensor": [[3.45, -0.52, 0.46], [-0.1, 3.64, 0.08], [0.32, 0.38, 3.62]]}, {"site": "O1", "mean": -1.51, "tensor": [[-1.23, -0.47, 0.29], [-0.4, -1.96, 0.48], [0.2, 0.53, -1.33]]}, {"site": "O2", "mean": -1.59, "tensor": [[-2.03, -0.15, 0.32], [-0.34, -1.3, 0.39], [0.3, 0.18, -1.44]]}, {"site": "O3", "mean": -1.65, "tensor": [[-1.5, 0.69, -0.49], [0.74, -1.92, 0.73], [-0.48, 0.69, -1.53]]}, {"site": "O4", "mean": -1.71, "tensor": [[-1.4, 0.73, -0.67], [0.62, -1.87, 0.89], [-0.61, 0.93, -1.85]]}, {"site": "O5", "mean": -1.66, "tensor": [[-2.22, -0.58, 0.06], [-0.48, -1.49, 0.35], [-0.05, 0.27, -1.27]]}, {"site": "O6", "mean": -1.52, "tensor": [[-1.05, 0.17, 0.07], [0.2, -1.49, -0.69], [0.23, -0.81, -2.02]]}]}, "structure": {"cell": {"a": 12.406, "b": 8.751, "c": 10.178, "beta": 119.22}, "sites": [["Ca", "4e", 0, 0.5453, 0.25], ["Mn", "4c", 0.25, 0.25, 0], ["P", "8f", 0.0041, 0.2224, 0.4726], ["P", "8f", 0.1902, 0.0034, 0.6933], ["O", "8f", 0.0393, 0.3596, 0.4189], ["O", "8f", 0.051, 0.2436, 0.9253], ["O", "8f", 0.0878, 0.1211, 0.1702], ["O", "8f", 0.1217, 0.1129, 0.5504], ["O", "8f", 0.2109, 0.4248, 0.8269], ["O", "8f", 0.2271, 0.0851, 0.8355]], "relaxed_in": "r²SCAN+U (U = 1.7 eV on Mn)", "starting_structure": "a calculated one from the Materials Project"}, "ground_state": {"method": "r²SCAN+U", "program": "dft", "energy_above_hull_meV_per_atom": 1, "magnetic_order": "antiferromagnetic"}, "run_times": {"this_property": ["HSE06 single point (36 atoms, 9 k-points, spin-polarised): 46 s on 16 vCPUs (Intel Xeon).", "HSE06 DFPT permittivity and Born charges with their ground state (36 atoms, 9 k-points, further k-points of its own for the field's response, spin-polarised): 13 min on 32 vCPUs (Intel Xeon).", "Together these used 7.1 vCPU-hours."]}}